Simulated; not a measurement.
{"formula": "Nb2Ni5Te6", "space_group": "P-1", "property": "electric field gradients and quadrupole couplings", "method": {"name": "r²SCAN", "program": "our DFT code", "known_error": "In our tests on 74 crystals, 83 quadrupole couplings of various elements lay typically 10% from the measured ones, and within 25% four times in five, though small ones can be far off."}, "notes": ["The gradients are for atoms at rest. Vzz is the tensor's principal value of largest size. A coupling is the size of eQVzz/h, for the isotope's tabulated quadrupole moment Q (Stone, IAEA, INDC(NDS)-0833, 2021). A site's number counts its element's sites in the structure's order.", "Spin–orbit coupling is left out, which can move the gradients at and beside Te. In our tests it moved some heavy elements' by next to nothing, and Bi's in Bi₂Se₃ by over half."], "caution": "Some of these results are doubtful; see the notes after them.", "structure": {"cell": {"a": 7.503, "b": 8.727, "c": 10.627, "alpha": 69.1, "beta": 89.81, "gamma": 64.72}, "sites": [["Ni", "2i", 0.0728, 0.1012, 0.4318], ["Ni", "2i", 0.1285, -0.0013, 0.0906], ["Ni", "2i", 0.229, 0.7901, -0.0353], ["Ni", "2i", 0.3703, 1.0076, 0.9075], ["Ni", "2i", 0.4221, 0.8986, 0.5665], ["Nb", "2i", 0.1139, 0.0199, 0.7029], ["Nb", "2i", 0.384, 0.9841, 0.3018], ["Te", "2i", 0.0052, 0.2476, 0.8402], ["Te", "2i", 0.0018, 0.7318, 0.827], ["Te", "2i", 0.2442, 0.2618, 0.5027], ["Te", "2i", 0.254, 0.7363, 0.4951], ["Te", "2i", 0.4879, 0.2687, 0.1735], ["Te", "2i", 0.5043, 0.2367, 0.8405]], "relaxed_in": "r²SCAN", "starting_structure": "a calculated one from the Materials Project"}, "values": {"sites": {"Ni1": {"Vzz_1e21_V_per_m2": 2.52, "asymmetry": 0.23, "isotope": "61Ni", "quadrupole_coupling_size_MHz": 9.89, "highest_NQR_line_MHz": 4.99}, "Ni2": {"Vzz_1e21_V_per_m2": 2.29, "asymmetry": 0.48, "isotope": "61Ni", "quadrupole_coupling_size_MHz": 8.98, "highest_NQR_line_MHz": 4.66}, "Ni3": {"Vzz_1e21_V_per_m2": -3.51, "asymmetry": 0.64, "isotope": "61Ni", "quadrupole_coupling_size_MHz": 13.8, "highest_NQR_line_MHz": 7.33}, "Ni4": {"Vzz_1e21_V_per_m2": 2.36, "asymmetry": 0.52, "isotope": "61Ni", "quadrupole_coupling_size_MHz": 9.26, "highest_NQR_line_MHz": 4.84}, "Ni5": {"Vzz_1e21_V_per_m2": 3.41, "asymmetry": 0.07, "isotope": "61Ni", "quadrupole_coupling_size_MHz": 13.3, "highest_NQR_line_MHz": 6.68}, "Nb1": {"Vzz_1e21_V_per_m2": -6.29, "asymmetry": 0.16, "Vzz_axis": "towards a neighbouring Ni", "isotope": "93Nb", "quadrupole_coupling_size_MHz": 48.6, "highest_NQR_line_MHz": 8.09}, "Nb2": {"Vzz_1e21_V_per_m2": -4.08, "asymmetry": 0.09, "Vzz_axis": "at 21° to its shortest bond (to Ni)", "isotope": "93Nb", "quadrupole_coupling_size_MHz": 31.6, "highest_NQR_line_MHz": 5.26}, "Te1": {"Vzz_1e21_V_per_m2": -26.7, "asymmetry": 0.48}, "Te2": {"Vzz_1e21_V_per_m2": 15.8, "asymmetry": 0.9}, "Te3": {"Vzz_1e21_V_per_m2": -18.4, "asymmetry": 0.35}, "Te4": {"Vzz_1e21_V_per_m2": -17.2, "asymmetry": 0.3}, "Te5": {"Vzz_1e21_V_per_m2": 13.7, "asymmetry": 0.9}, "Te6": {"Vzz_1e21_V_per_m2": -25.6, "asymmetry": 0.72}}}, "ground_state": {"method": "r²SCAN", "program": "our DFT code", "energy_above_hull_meV_per_atom": 28, "magnetic_order": "none"}, "notes_on_the_results": {"notes": ["By Löwdin's projections, Nb1's d orbitals hold 4.40 electrons, and dxy + dx²−y² − (dxz + dyz)/2 − dz² is −0.04, with z along the axis of Vzz; Nb2's d orbitals hold 4.40 electrons, and dxy + dx²−y² − (dxz + dyz)/2 − dz² is −0.04, with z along the axis of Vzz. These counts move charge from anions to cations, so they compare only between sites with like neighbours, and to about 0.03 electron. A positive imbalance makes Vzz more positive, but uneven p orbitals, which aren't counted, often outweigh it.", "The gradient at Ni1, Ni2, Ni3, Ni4 and Ni5 is less sure than the known error says. In our repeats of gradients over 0.3 × 10²¹ V/m² that passed our other checks, our DFT code's and VASP's sizes differed by over a quarter at 17 of 48 sites of Ni and 12 of 44 of Ir, against 4% of all others.", "At Ni1, Ni2, Ni3, Ni4, Ni5, Te1, Te2, Te3, Te4, Te5 and Te6, a coarser mesh of k-points may change the gradient by up to a quarter, or by 0.04 × 10²¹ V/m² where it is small.", "Where the asymmetry is near 1, Vzz's sign and axis say little.", "The remaining notes are on the crystal's structure and ground state.", "The crystal's relaxation moved far from the starting structure."]}, "run_times": {"this_property": ["Our DFT code, r²SCAN single point with electric field gradients, 2 runs (26 atoms): 60 s (100 k-points) and 2.2 min (192 k-points) on 16 vCPUs (Intel Xeon).", "Our DFT code, r²SCAN single point (26 atoms, 180 k-points): 4.4 min on 16 vCPUs (Intel Xeon).", "Together these used 2.0 vCPU-hours."]}}